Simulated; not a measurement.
{"formula": "K2Ga2O(BO3)2", "space_group": "P321", "property": "electric field gradients and quadrupole couplings", "method": {"name": "r²SCAN", "program": "dft", "known_error": "In our tests on 74 crystals, 83 quadrupole couplings of various elements lay typically 10% from the measured ones, and within 25% four times in five, though small ones can be far off."}, "notes": ["The gradients are for atoms at rest. Vzz is the tensor's principal value of largest size. A coupling is the size of eQVzz/h, for the isotope's tabulated quadrupole moment Q (Stone, IAEA, INDC(NDS)-0833, 2021). A site's number counts its element's sites in the structure's order.", "The remaining notes are on the crystal's structure and ground state.", "The gap in r²SCAN is typically 20 to 30% too narrow, by our tests."], "structure": {"cell": {"a": 8.569, "c": 8.721}, "sites": [["K", "3e", 0.3518, 0, 0], ["K", "3f", 0.3208, 0, 0.5], ["Ga", "2c", 0, 0, 0.2054], ["Ga", "2d", "1/3", "2/3", 0.2723], ["Ga", "2d", "1/3", "2/3", 0.6849], ["B", "6g", -0.0002, 0.6647, 0.7571], ["O", "1a", 0, 0, 0], ["O", "2d", "1/3", "2/3", 0.4785], ["O", "6g", 0.0741, 0.8446, 0.7229], ["O", "6g", 0.1022, 0.5824, 0.7531], ["O", "6g", 0.1792, 0.7425, 0.2029]], "relaxed_in": "r²SCAN", "starting_structure": "a measured one from the Crystallography Open Database"}, "values": {"sites": {"K1": {"Vzz_1e21_V_per_m2": -3.71, "asymmetry": 0.03, "isotope": "39K", "quadrupole_coupling_size_MHz": 5.4, "highest_NQR_line_MHz": 2.7}, "K2": {"Vzz_1e21_V_per_m2": -2.32, "asymmetry": 0.31, "isotope": "39K", "quadrupole_coupling_size_MHz": 3.39, "highest_NQR_line_MHz": 1.72}, "Ga1": {"Vzz_1e21_V_per_m2": -1.68, "asymmetry": 0.0, "Vzz_axis": "along c (towards a neighbouring O)", "isotope": "69Ga", "quadrupole_coupling_size_MHz": 6.93, "highest_NQR_line_MHz": 3.47}, "Ga2": {"Vzz_1e21_V_per_m2": -1.16, "asymmetry": 0.0, "Vzz_axis": "along c (towards a neighbouring O)", "isotope": "69Ga", "quadrupole_coupling_size_MHz": 4.81, "highest_NQR_line_MHz": 2.41}, "Ga3": {"Vzz_1e21_V_per_m2": -0.7, "asymmetry": 0.0, "Vzz_axis": "along c (towards a neighbouring O)", "isotope": "69Ga", "quadrupole_coupling_size_MHz": 2.87, "highest_NQR_line_MHz": 1.44}, "B": {"Vzz_1e21_V_per_m2": 2.63, "asymmetry": 0.01, "isotope": "11B", "quadrupole_coupling_size_MHz": 2.58, "highest_NQR_line_MHz": 1.29}, "O1": {"Vzz_1e21_V_per_m2": 10.9, "asymmetry": 0.0, "isotope": "17O", "quadrupole_coupling_size_MHz": 6.72, "highest_NQR_line_MHz": 2.02}, "O2": {"Vzz_1e21_V_per_m2": 10.7, "asymmetry": 0.0, "isotope": "17O", "quadrupole_coupling_size_MHz": 6.62, "highest_NQR_line_MHz": 1.98}, "O3": {"Vzz_1e21_V_per_m2": 7.99, "asymmetry": 0.63, "isotope": "17O", "quadrupole_coupling_size_MHz": 4.95, "highest_NQR_line_MHz": 1.39}, "O4": {"Vzz_1e21_V_per_m2": 7.94, "asymmetry": 0.4, "isotope": "17O", "quadrupole_coupling_size_MHz": 4.92, "highest_NQR_line_MHz": 1.43}, "O5": {"Vzz_1e21_V_per_m2": 8.14, "asymmetry": 0.75, "isotope": "17O", "quadrupole_coupling_size_MHz": 5.04, "highest_NQR_line_MHz": 1.39}}}, "ground_state": {"method": "r²SCAN", "program": "dft", "energy_above_hull_meV_per_atom": 0, "magnetic_order": "none"}, "notes_on_the_results": {"notes": ["By Löwdin's projections, Ga1's p orbital along the axis of Vzz holds 0.43 electrons, and the two across it 0.42 each on average; Ga2's p orbital along the axis of Vzz holds 0.43 electrons, and the two across it 0.42 each on average; Ga3's p orbital along the axis of Vzz holds 0.43 electrons, and the two across it 0.43 each on average. These counts move charge from anions to cations, so they compare only between sites with like neighbours, and to about 0.03 electron. In our tests an imbalance of under 0.2 electron followed the gradient poorly."]}, "run_times": {"this_property": ["r²SCAN single point with electric field gradients (39 atoms, 5×5×5 k-mesh): 21 s on 16 vCPUs (AMD EPYC).", "r²SCAN single point (39 atoms, 5×5×5 k-mesh): 24 s on 16 vCPUs (AMD EPYC).", "Together these used 12 vCPU-minutes."]}}